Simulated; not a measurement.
{"formula": "C16H10Cu3N7S3", "space_group": "P1", "property": "band gap under pressure", "method": {"name": "r²SCAN+rVV10, from cells of slightly less and more volume with the shape and atoms relaxed, at 0 K", "program": "dft", "known_error": "In our tests of r²SCAN on nine mostly stiff crystals without moments, the gap's dE/d ln V was on average 1.0 eV from the measured one and its dE/dP 7 meV per GPa, though a soft crystal's error per GPa can be many times that."}, "notes": ["The remaining notes are on the crystal's structure and ground state.", "r²SCAN+rVV10 puts Cu's and Ag's filled d levels too high, so such a compound's gap is typically 0.6 to 1.1 eV too narrow, and can close."], "caution": "Some of these results are doubtful; see the notes after them.", "structure": {"cell": {"a": 5.733, "b": 8.286, "c": 10.066, "alpha": 86.91, "beta": 84.99, "gamma": 79.47}, "sites": [["Cu", "1a", 0, 0, 0], ["Cu", "1a", 0.0894, 0.117, 0.3281], ["Cu", "1a", 0.7651, 0.8466, 0.6511], ["C", "1a", 0.0105, 0.4853, 0.637], ["C", "1a", 0.222, 0.4033, 0.5721], ["C", "1a", 0.2476, 0.9685, 0.5972], ["C", "1a", 0.2845, 0.5108, 0.4704], ["C", "1a", 0.4882, 0.493, 0.3731], ["C", "1a", 0.5102, 0.5976, 0.2609], ["C", "1a", 0.5045, 0.4256, 0.8872], ["C", "1a", 0.5331, 0.8934, 0.9293], ["C", "1a", 0.6179, 0.2902, 0.9585], ["C", "1a", 0.6195, 0.0107, 0.2603], ["C", "1a", 0.6284, 0.4934, 0.7805], ["C", "1a", 0.6758, 0.3633, 0.3934], ["C", "1a", 0.7167, 0.5677, 0.1766], ["C", "1a", 0.8666, 0.4242, 0.7483], ["C", "1a", 0.8931, 0.4353, 0.2044], ["C", "1a", 0.9662, 0.2886, 0.8257], ["N", "1a", 0.1135, 0.6467, 0.4782], ["N", "1a", 0.3321, 0.9367, 0.9642], ["N", "1a", 0.418, 0.0618, 0.2892], ["N", "1a", 0.4437, 0.917, 0.6215], ["N", "1a", 0.8463, 0.222, 0.928], ["N", "1a", 0.8732, 0.3327, 0.3114], ["N", "1a", 0.9477, 0.6361, 0.5794], ["H", "1a", 0.0557, 0.4075, 0.1398], ["H", "1a", 0.1501, 0.2296, 0.8053], ["H", "1a", 0.1003, 0.7535, 0.4226], ["H", "1a", 0.3133, 0.2802, 0.5931], ["H", "1a", 0.3201, 0.4776, 0.9149], ["H", "1a", 0.3703, 0.7002, 0.2387], ["H", "1a", 0.5265, 0.233, 0.042], ["H", "1a", 0.5422, 0.5979, 0.7224], ["H", "1a", 0.6667, 0.2811, 0.4802], ["H", "1a", 0.7419, 0.6457, 0.0887], ["S", "1a", 0.8144, 0.8314, 0.8779], ["S", "1a", 0.9033, 0.9405, 0.2193], ["S", "1a", 0.9767, 0.0422, 0.5569]], "relaxed_in": "r²SCAN+rVV10", "starting_structure": "a measured one from the Crystallography Open Database"}, "values": {"gap_slope_with_pressure_meV_per_GPa": null, "gap_slope_with_log_volume_eV": null, "least_direct_gap_slope_with_log_volume_eV": -0.4, "hydrostatic_bulk_modulus_GPa": 14.4}, "ground_state": {"method": "r²SCAN+rVV10", "program": "dft", "energy_above_hull_meV_per_atom": 249, "band_gap_eV": 1.43, "magnetic_order": "none"}, "notes_on_the_results": {"notes": ["With 2% less and more volume (steps of 0.02 in ln V), and the shape and atoms relaxed, the pressure changes by +0.31 and −0.26 GPa, which is a bulk modulus of 14.4 GPa. Each 1% of volume changes a by 0.22%, b by 0.61% and c by 0.28%, and the angles too.", "The r²SCAN+rVV10 gap changes by −17 meV when squeezed and by +2 meV when stretched. Those make no single slope, as the bottom of the conduction bands moves to another k-point when stretched. The squeezed side alone gives a dE/d ln V of 0.84 eV and the stretched side 0.09, and neither counts as a result.", "The least direct gap changes by +8 meV when squeezed and by −8 meV when stretched, so its dE/d ln V is −0.40 eV and its dE/dP is 27.5 meV per GPa.", "A slope of under 1 eV in the volume is within the method's error, so even its sign is unsure.", "The remaining notes are on the crystal's structure and ground state.", "Its volume ends 7% smaller than in the measured structure from which it began."]}, "run_times": {"this_property": ["r²SCAN+rVV10 relaxation in a fixed cell, 11 runs (39 atoms, 84 k-points): from 41 s (4 steps) to 2.4 min (8 steps) on 16 vCPUs (AMD EPYC), summing to 18 min.", "r²SCAN+rVV10 single point with band energies, 3 runs (39 atoms, 24 k-points): from 12 s to 20 s (both of those: bands at 37 k-points) on 16 vCPUs (AMD EPYC), summing to 48 s.", "Together these used 5.1 vCPU-hours."]}}